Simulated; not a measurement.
{"step": "CHCHCHCH* → CHCHCHC* + H*", "face": "tetragonal MoSi₂(112)", "about": "Part of a network of reactions for the thermal atomic layer deposition of MoSi2 on itself. The slab was cut from the crystal at rev-vdW-DF2's lattice (a = 3.215, c = 7.867 Å), and is 8.3 Å thick, with its lowest 57% of atoms held and Si outermost. In rev-vdW-DF2 it had the lowest surface energy of 19 endings of 9 low-index faces that aren't polar, each in its smallest cell, at chemical potentials midway between those of the film's equilibria with its two neighbouring solids. In rev-vdW-DF2's tests of this slab with Cl, CO and an adatom, a finer k-mesh than the energies' moved an energy of adsorption by up to 0.02 eV (1.8%), a wider cell (where the site was the same) by 0.03 eV (2.3%), and more held layers by 0.09 eV (7.4%), where the percentages are of those energies' mean size. Its outer atoms shift off their symmetric places, in patterns that lie within 0.02 eV a cell of one another. The film is taken to be this form of the crystal, though it may grow in another, or be amorphous.", "method": "Plane-wave PAW DFT in our DFT code. rev-vdW-DF2 made the structures and vibrations, from starts that learned potentials proposed, and r²SCAN+rVV10, optB88-vdW and RPBE are single points on those structures. optB88-vdW is close kin to rev-vdW-DF2, so their agreement shows little, and RPBE has no dispersion, so it binds large fragments too weakly. A star marks what is adsorbed. Each fragment is alone in its cell on a clean face, where a film that grows is crowded and rough. Energies are electronic, with no zero-point energy unless they say so. The slab is Mo24Si60, with its lowest 48 atoms held, in a cell of 1.24 nm² by 25 Å, with a dipole correction. Its k-mesh is 2×2 shifted for structures and 3×3 for energies, which are extrapolated from a Gaussian smearing of 0.2 eV. Each energy had a search for lower electronic states. rev-vdW-DF2's also tested for a magnet, and the other methods have spin only where it found one. Wavenumbers are with the slab held still, so by the reduced mass the stretch of a bond to one of its atoms is too low, by up to about half where that atom is much the lighter. Reactants and products are each at their lowest found, and apart, from runs that aren't among those timed here. Atoms count as bonded within 1.22 times the sum of their covalent radii plus 0.1 Å, and hollows of different stacking aren't told apart.", "search": "The learned potential PET-MAD began 18 scans and 40 guesses with the bonds half made, and refined the lowest, which it also tried at 24 other places. Another learned potential climbed from 32 copies of the lowest tops. DFT tried 3 of the lowest paths, and a lower one may exist. Moves between sites and conformers are taken to be faster than the step. One calculator jumped between all these structures, which is the likely cause of any warning on its trajectory's energy.", "known_errors": ["Against 15 barriers of small molecules on Ru, Rh, Ir and NiAl, derived from measurements (three are those of functionals that match molecular beams, one of them RPBE), the mean absolute error was 0.41 eV (46% of the mean size) in rev-vdW-DF2, 0.50 (55%) in r²SCAN+rVV10, 0.35 (39%) in optB88-vdW and 0.16 (18%) in RPBE. On average rev-vdW-DF2 put the 7 from the gas 0.56 eV (77%) too low, the 5 splittings on the surface 0.29 eV (31%) too low and the 3 recombinations 0.28 eV (22%) too high. In rev-vdW-DF2, 29 differences between them of over 0.2 eV (0.87 on average) were 58% off, and 86% had the right sign. So rev-vdW-DF2 missed our pass mark (0.2 eV and 25%, with differences under 50% off and 85% right in sign). RPBE met it. Trends between faces are barely tested. No measured case had a halogen, a precursor or a large ligand, or was on Mo or a silicide.", "A random 162 steps were searched again on PET-MAD alone, about three times as hard and from another seed. In rev-vdW-DF2 its top was over 0.1 eV lower (about 14% of a typical barrier) in 24, and that much higher in 11. Only 10 of the lower ones were converged saddles that lead to the products, and those were at most 0.5 eV lower.", "As a test of the program alone, VASP made r²SCAN+rVV10 single points on the same structures for 1099 steps of smaller fragments without spin. Its barriers differed from our DFT code's by a mean 0.004 eV (0.6% of their mean size), and by at most 0.03."], "outcome": "The top is a saddle that was converged on DFT's forces, with a negative curvature along its mode. DFT relaxations from its two sides gave the structures before and after it. Those could stop at 0.05 eV/Å, so either may be a shelf and no true minimum.", "top_above_the_reactants_eV": {"rev-vdW-DF2": 0.84, "r²SCAN+rVV10": 0.98, "optB88-vdW": 0.86, "RPBE": 0.81, "range": "0.17 eV, 19% of their mean size (0.14 eV without RPBE)"}, "reaction_energy_eV": {"rev-vdW-DF2": -0.33, "r²SCAN+rVV10": -0.37, "optB88-vdW": -0.36, "RPBE": -0.28, "range": "0.09 eV, 27% of their mean size (0.04 eV without RPBE)", "signs": "agree"}, "rates": {"about": "By transition-state theory, at kT/h over the highest in free energy of the top and the two sides, with no tunnelling, diffusion or count of equivalent paths. Where two fragments meet, a constant is per site, and is to be multiplied by both coverages. The adsorbate's atoms vibrate harmonically on a rigid slab, with imaginary modes and those under 50 cm⁻¹ raised to that, which understates the entropy of what is loosely bound.", "°C": [200, 300, 400], "forward": {"rev-vdW-DF2_zero_point_change_to_the_top_eV": -0.15, "rev-vdW-DF2_prefactor_over_the_top_at_300_°C_per_s": "1.1e+13", "log10_rate_constant_per_s": {"rev-vdW-DF2": [5.6, 7.0, 7.9], "r²SCAN+rVV10": [4.1, 5.8, 6.9], "optB88-vdW": [5.4, 6.8, 7.8], "RPBE": [6.0, 7.3, 8.2], "range": [1.9, 1.5, 1.3], "range_without_RPBE": [1.5, 1.2, 1.0]}}, "backward": {"rev-vdW-DF2_zero_point_change_to_the_top_eV": -0.05, "rev-vdW-DF2_prefactor_over_the_top_at_300_°C_per_s": "1.6e+13", "log10_rate_constant_per_s": {"rev-vdW-DF2": [1.2, 3.4, 4.9], "r²SCAN+rVV10": [-0.7, 1.8, 3.5], "optB88-vdW": [0.7, 2.9, 4.5], "RPBE": [2.1, 4.1, 5.5], "range": [2.8, 2.3, 2.0], "range_without_RPBE": [1.9, 1.6, 1.4]}}}, "in_rev-vdW-DF2": {"apart": {"CHCHCHCH*": "C to 1 Si; C to 1 Mo; C to 1 Mo and 1 Si", "CHCHCHC*": "C to 1 Mo and 2 Si; C to 1 Mo; C to 1 Si", "H*": "H to 1 Si"}, "along_the_path": {"before": {"eV_against_the_top_on_the_structures_mesh": -0.08, "parting_C1–H2_Å": 1.22, "bonded": "C to 1 Mo and 2 Si; H to 1 Mo; C to 1 Si"}, "top": {"eV_against_the_top_on_the_structures_mesh": 0.0, "parting_C1–H2_Å": 1.52, "bonded": "C to 1 Mo and 2 Si; H to 1 Mo; C to 1 Si"}, "after": {"eV_against_the_top_on_the_structures_mesh": -0.45, "parting_C1–H2_Å": 2.58, "bonded": "C to 1 Mo and 2 Si; H to 1 Mo and 1 Si; C to 1 Si"}}, "at_the_top": {"bonds_to_the_slab_Å": {"C1–Si(s)": [1.91, 1.98], "C1–Mo(s)": [2.31], "H2–Mo(s)": [1.74], "C7–Si(s)": [1.84]}, "own_bonds_Å": {"C1–C3": 1.43, "C3–H4": 1.09, "C3–C5": 1.41, "C5–H6": 1.1, "C5–C7": 1.4, "C7–H8": 1.1}, "bader_charge_e": -2.15, "bader_charges_e": {"C1": -1.33, "H2": -0.09, "C3": -0.01, "H4": 0.03, "C5": -0.01, "H6": 0.02, "C7": -0.79, "H8": 0.03}, "work_function_eV": {"clean": 4.58, "with_it": 4.32}, "d_band_centre_of_the_bonded_atoms_when_clean_eV": -0.28, "largest_move_of_a_slab_atom_Å": 0.53, "wavenumbers_cm-1": "794i 88 190 215 341 384 446 524 586 599 626 782 800 940 985 1145 1204 1279 1391 1433 1864 3014 3031 3044", "structure_Å": "C1 0.00 0.00 0.76; H2 -0.15 -1.50 0.59; C3 -0.54 -0.09 2.09; H4 -0.17 0.64 2.82; C5 -1.45 -1.05 2.57; H6 -1.71 -0.92 3.63; C7 -2.02 -2.15 1.93; H8 -2.68 -2.78 2.55; Mo(s) -0.12 -1.29 -1.14; Si(s) -1.02 1.20 -0.45; Si(s) 1.79 0.21 0.14; Si(s) -1.89 -2.62 0.16"}}, "run_times": ["a search for a fragment's poses with the learned potential PET-MAD (92 atoms): 636 s on 16 vCPUs (AMD EPYC).", "a search for a step's saddles with the learned potential PET-MAD (92 atoms): 473 s on 16 vCPUs (AMD EPYC).", "rev-vdW-DF2 search for a saddle and its ends in our DFT code, with the learned potential PET-MAD choosing the steps, 2 runs (92 atoms): 513 to 900 s each on 16 vCPUs (Intel Xeon).", "rev-vdW-DF2 relaxation of a slab in our DFT code (84 atoms): 23 s on 16 vCPUs (AMD EPYC).", "rev-vdW-DF2 single point on a slab in our DFT code, with a search for lower electronic states, 3 runs (84 to 92 atoms): 16 to 240 s each on 16 vCPUs (AMD EPYC).", "r²SCAN+rVV10 single point on a slab in our DFT code, with a search for lower electronic states, 2 runs (84 to 92 atoms): 92 to 104 s each on 16 vCPUs (AMD EPYC).", "optB88-vdW single point on a slab in our DFT code, with a search for lower electronic states, 2 runs (84 to 92 atoms): 29 to 40 s each on 16 vCPUs (AMD EPYC).", "RPBE single point on a slab in our DFT code, with a search for lower electronic states, 2 runs (84 to 92 atoms): 31 to 41 s each on 16 vCPUs (AMD EPYC).", "searches for saddles and their ends with a learned potential, and not DFT (92 atoms): 20 s on one shared H100.", "rev-vdW-DF2 force constants of an adsorbate by finite differences in our DFT code, 2 runs (92 atoms): 490 to 1,546 s each on 16 vCPUs (AMD EPYC, Intel Xeon)."]}